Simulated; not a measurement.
{"formula": "FeZrBr6", "space_group": "C2/c", "property": "Bader charges", "method": {"name": "r²SCAN+U+rVV10 (U = 2.5 eV on Fe), with Bader's analysis of the density", "program": "our DFT code", "known_error": "In our tests on over 100 crystals, our DFT code's and VASP's mean charges of an element differed by 0.01 e in the median, and by about 0.3 e at most, in perchlorates, where our DFT code's match a calculation with all the electrons."}, "notes": ["A Bader charge is not an oxidation state: in a salt it's usually smaller, and in an alloy it also counts how the atoms share the space.", "Our own script averages the atoms' charges, and gives any maximum of the density on a bond between two like atoms of a non-metal or metalloid to those atoms.", "The remaining notes are on the crystal's structure and ground state.", "The crystal's structure is within 0.1 Å of space group P-31c.", "In our tests on five chlorides and bromides, the gap in r²SCAN with a U was up to 1.5 eV too narrow.", "r²SCAN+U+rVV10 can choose the wrong magnetic order, or give one to a crystal that really has none.", "With a U, an order of the d orbitals can distort a crystal far more than it really does."], "structure": {"cell": {"a": 6.607, "b": 11.415, "c": 12.457, "beta": 90.21}, "sites": [["Fe", "4e", 0, 0.0002, 0.25], ["Zr", "4e", 0, 0.3365, 0.25], ["Br", "8f", 0.1508, 0.1673, 0.3712], ["Br", "8f", 0.1722, 0.4926, 0.3738], ["Br", "8f", 0.1728, 0.1597, 0.8711]], "relaxed_in": "r²SCAN+U+rVV10 (U = 2.5 eV on Fe)", "starting_structure": "a calculated one, made by putting other elements into a structure from the Materials Project or the Crystallography Open Database and relaxing it with the learned potential PET-OMat"}, "values": {"mean_charges_e": {"Fe": 1.25, "Zr": 2.28, "Br": -0.59}, "mean_basin_volumes_Å3": {"Fe": 11.8, "Zr": 12.6, "Br": 35.0}}, "ground_state": {"method": "r²SCAN+U+rVV10", "program": "our DFT code", "energy_above_hull_meV_per_atom": 0, "magnetic_order": "antiferromagnetic"}, "notes_on_the_results": {"notes": ["The remaining notes are on the crystal's structure and ground state.", "The crystal's relaxation began in space group P-31c with 16 atoms in the primitive cell, and didn't keep that symmetry."]}, "run_times": {"this_property": ["Our DFT code, r²SCAN+U+rVV10 single point with Bader charges (16 atoms, 96 k-points, spin-polarised): 91 s on 16 vCPUs (Intel Xeon)."]}}